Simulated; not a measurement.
{"formula": "Ba2Ir2GeSi", "space_group": "P4mm", "property": "one free layer's structure and bands, and the energy to peel it off the crystal", "method": {"name": "r²SCAN+rVV10", "program": "dft", "known_error": "Layers with moments or a Hubbard U are all but untested against measurement, and in our tests of r²SCAN+rVV10 on others its exfoliation energies lay within the wide scatter of measurements for three crystals and 35% under the one measurement for a fourth, and of gapless layers only graphene has been compared, whose work function it put 0.3 eV too low."}, "notes": ["Those differ slightly, which adds to the error of any difference between the runs, and can by itself fail a check.", "The layer is polar, so its work functions are for its lower face and then its upper one, by the heights in its structure.", "The layer's values leave out spin–orbit coupling.", "The free layer keeps the order of spins that it has within the crystal, and no other was tried.", "r²SCAN can give a metal moments that the real one lacks, so the layer's may be false, and so may the bands that it has with them.", "The layer was relaxed with about 14 Å of vacuum between its images, keeping its symmetry, and wasn't tested for distortions or unstable vibrations. Its cell is converged to about 0.3% by its stress, with any steps made between relaxations in fixed cells.", "The space group and the ground state are the bulk crystal's, as are the sizes of the errors in the later notes, though their warnings about the method hold for the layer too."], "caution": "Some of these results are doubtful; see the notes after them.", "structure": {"free_layer": {"layer_group_in_its_standard_setting": "p4mm", "cell": {"a": 4.148, "b": 4.148, "gamma": 90.0}, "columns": ["element", "x", "y", "height_Å"], "atoms": [["Ba", 0.5, 0.5, -2.803], ["Ba", 0.0, 0.0, 2.803], ["Ir", 0.0, 0.5, 0.032], ["Ir", 0.5, 0.0, 0.032], ["Ge", 0.0, 0.0, -1.325], ["Si", 0.5, 0.5, 1.2]], "relaxed_in": "r²SCAN+rVV10"}, "bulk_crystal": {"cell": {"a": 4.148, "c": 9.727}, "sites": [["Ba", "1a", 0, 0, 0], ["Ba", "1b", 0.5, 0.5, 0.4129], ["Ir", "2c", 0.5, 0, 0.7097], ["Ge", "1a", 0, 0, 0.5712], ["Si", "1b", 0.5, 0.5, 0.8287]], "relaxed_in": "r²SCAN+rVV10", "starting_structure": "a calculated one from the Open Quantum Materials Database"}}, "values": {"exfoliation_energy_meV_per_Å2": 39.1, "exfoliation_energy_meV_per_atom": 112, "layer_band_gap_eV": 0.0, "layer_states_at_fermi_level_per_eV_per_atom": 0.66, "layer_work_function_eV": [2.71, 2.68], "layer_step_in_vacuum_level_eV": 0.03, "layer_magnetic_order": "ferromagnetic", "layer_net_moment_μB_per_formula_unit": 1.02, "layer_thickness_between_outermost_nuclei_Å": 5.61, "layer_strain_when_freed_percent": 0.0, "layer_spacing_in_the_crystal_Å": 9.73, "shortest_contact_between_layers_Å": 4.97}, "ground_state": {"method": "r²SCAN+rVV10", "program": "dft", "energy_above_hull_meV_per_atom": 5, "magnetic_order": "ferromagnetic", "kind_of_order_is_decided_in_this_method": false}, "notes_on_the_results": {"notes": ["The shortest contact between the crystal's layers is Ba–Ba, which may be partly a chemical bond, unlike those in the van der Waals crystals of our tests.", "The remaining notes are on the crystal's structure and ground state.", "The magnetic order is undecided, since a rougher run with opposed spins, which are slight within the atomic spheres, ended near or below parallel spins and wasn't followed up. DFT often gives a metal weak moments that the real one lacks, so this one's may not be real.", "The moments vanish in a run with spin–orbit coupling, so the magnetic order that is given may exist only without it."]}, "run_times": {"this_property": ["r²SCAN+rVV10 single point, 2 runs (6 atoms, 1,372 k-points, spin-polarised): 31 to 55 s each on 16 vCPUs (AMD EPYC).", "r²SCAN+rVV10 single point, 2 runs (6 atoms, 196 k-points, spin-polarised, cell with vacuum): 74 to 92 s each on 4 vCPUs (AMD EPYC).", "r²SCAN+rVV10 relaxation in a fixed cell (6 atoms, 196 k-points, spin-polarised, cell with vacuum, 5 steps): 2.5 min on 16 vCPUs (AMD EPYC).", "r²SCAN+rVV10 single point with band energies (6 atoms, 196 k-points, bands at 96 k-points, spin-polarised, cell with vacuum): 68 s on 16 vCPUs (AMD EPYC).", "Together these used 91 vCPU-minutes."]}}